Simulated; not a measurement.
{"formula": "Ba2YCr3O8", "space_group": "P4/mmm", "property": "magnetic ground state among collinear orders", "method": {"name": "r²SCAN+U (U = 1 eV on Cr)", "program": "dft", "known_error": "On oxides and halides with a U in our tests, it told rightly whether a magnet has a net moment or is an antiferromagnet in 158 of 184, missed measured ordered moments by 0.3 μB on average, and gave an order to 10 of 11 that really have none. Its competing phases and elements may have used any of our builds. Put on one zero, their energies agreed within 0.13 meV per atom in nine of ten, but about one magnetic run in fifty ended in another state."}, "notes": ["The moments are spins alone, and a site's is that within a sphere whose radius is about 0.4 of its atom's shortest bond.", "A label such as Cr1 counts that element's sites, in the structure's order.", "Moments that are too large can reverse the polarisation's sign, as they do in iron."], "caution": "Some of these results are doubtful; see the notes after them.", "values": {"magnetic_order": "ferrimagnetic", "kind_of_order_is_decided_in_this_method": true, "net_moment_μB_per_formula_unit": 3.4, "magnetisation_T": 0.22, "site_moments_μB": {"Cr1": -2.24, "Cr2": 2.35, "O2": 0.05}, "spin_polarisation_at_fermi_level_percent": -54, "list_of_orders": [{"order": "the ground state's order (spins opposed in none of the Cr2–Cr2 pairs at 3.66 Å, none of the Cr1–Cr1 pairs at 3.92 Å, none of the Cr2–Cr2 pairs at 3.92 Å and all of the Cr1–Cr2 pairs at 3.96 Å)", "energy_meV_per_magnetic_atom": -36}, {"order": "spins opposed in none of the Cr2–Cr2 pairs at 3.66 Å, half of the Cr1–Cr1 pairs at 3.92 Å, half of the Cr2–Cr2 pairs at 3.92 Å and all of the Cr1–Cr2 pairs at 3.96 Å", "energy_meV_per_magnetic_atom": -29}, {"order": "spins opposed in all of the Cr2–Cr2 pairs at 3.66 Å, none of the Cr1–Cr1 pairs at 3.92 Å, none of the Cr2–Cr2 pairs at 3.92 Å and all of the Cr1–Cr2 pairs at 3.96 Å", "energy_meV_per_magnetic_atom": -27}, {"order": "spins opposed in none of the Cr2–Cr2 pairs at 3.66 Å, all of the Cr1–Cr1 pairs at 3.92 Å, all of the Cr2–Cr2 pairs at 3.92 Å and all of the Cr1–Cr2 pairs at 3.96 Å", "energy_meV_per_magnetic_atom": -18.2}, {"order": "parallel spins", "energy_meV_per_magnetic_atom": 0}]}, "structure": {"cell": {"a": 3.92, "c": 11.508}, "sites": [["Ba", "2g", 0, 0, 0.3356], ["Y", "1a", 0, 0, 0], ["Cr", "1d", 0.5, 0.5, 0.5], ["Cr", "2h", 0.5, 0.5, 0.1588], ["O", "2e", 0, 0.5, 0.5], ["O", "2h", 0.5, 0.5, 0.3209], ["O", "4i", 0, 0.5, 0.1219]], "relaxed_in": "r²SCAN+U (U = 1 eV on Cr)", "starting_structure": "a calculated one from the Materials Project"}, "ground_state": {"method": "r²SCAN+U", "program": "dft", "energy_above_hull_meV_per_atom": 80}, "notes_on_the_results": {"notes": ["By their coarse meshes of k-points, the list's energies can be several meV off.", "The polarisation is averaged over about 0.1 eV, and is negative since it favours the minority spin.", "Spins are parallel out to 3.66 Å, and opposed in all of the Cr1–Cr2 pairs at 3.93 Å and in none of the Cr2–Cr2 pairs at 5.36 Å. The pairs that O bridges at over 140° are Cr–O–Cr at 3.92 Å (156 to 180°), 1/4 opposed.", "This is the lowest state found from 14 collinear starts. The list's distances and energies, per Cr, are from rougher runs with fewer k-points, on the structure relaxed from parallel spins. With the two compared states relaxed and with the full k-points, this state lies 38 meV per Cr below parallel spins. The list leaves out further states, from −24 up.", "The electrons with a U may settle in several states, and this is the lowest that a search found in this cell.", "It isn't a half-metal: the minority spin has a gap of 0.06 eV, but the Fermi level lies 0.24 eV below it.", "The crystal comes out as a metal with its U, which suits insulators: a U favours moments, and an order of charges or orbitals that would open a gap can be missed."]}}